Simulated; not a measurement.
{"formula": "SrCu2Ga", "space_group": "R-3m", "property": "surface energy and work function", "of": {"face": "(1 0 -1 1)", "terminations": ["Cu, with Sr at 0.67 Å beneath it as cut", "Ga, with Cu at 1.12 Å beneath it as cut"]}, "method": {"name": "r²SCAN on a slab", "program": "dft", "known_error": "In our r²SCAN tests, work functions were 0.2 eV too low on average and up to 0.7 (37 faces of 16 crystals), and five elements' mean surface energies within 21% of measurement; compounds' are untested."}, "notes": ["The surface stress is rough: in our test on one face of a metal, it went from 0.8 to 1.9 N/m with the mesh and the thickness.", "The cut breaks 12.9 Cu–Ga (2.47 Å), 12.9 Sr–Ga (3.62 Å), 8.6 Sr–Cu (3.37 Å) and 4.3 Cu–Cu (2.54 Å) bonds per nm², for the two new faces together.", "The slab's two sides differ, so its energy and stress are their means, and any pair of numbers is in the order of the terminations.", "The slab is bare and stoichiometric. A learned potential (PET-OMat) chose its cut and starting positions, from which r²SCAN relaxed it, with its middle held. A reconstruction may have been missed, and no other thickness was tried."], "caution": "Some of these results are doubtful; see the notes after them.", "values": {"mean_surface_energy_J_per_m2": 1.18, "work_function_eV": [3.32, 4.2], "mean_tensile_surface_stress_averaged_over_directions_N_per_m": 0.2, "outer_atoms_move_out_from_slab_middle_A": [{"Cu": -0.16}, {"Ga": -0.19}]}, "structure": {"cell": {"a": 4.239, "c": 15.982}, "sites": [["Sr", "3a", 0, 0, 0], ["Cu", "6c", 0, 0, 0.1882], ["Ga", "3b", 0, 0, 0.5]], "relaxed_in": "r²SCAN", "starting_structure": "a measured one from the Crystallography Open Database", "slab": {"atoms": 16, "thickness_A": 14.3, "surface_cell": {"a": 4.24, "b": 5.86, "gamma": 111.2}}}, "ground_state": {"method": "r²SCAN", "program": "dft", "energy_above_hull_meV_per_atom": 0, "magnetic_order": "none"}, "notes_on_the_results": {"notes": ["The final run, on a finer mesh than the relaxation's, leaves forces of up to 0.11 eV/Å, so the moves are rough.", "Another cut of this face gives 1.16 J/m²."]}, "run_times": {"this_property": ["The learned potential PET-OMat, first guess at the structure, which DFT may not use (4 atoms): 8 s on 4 vCPUs (Intel Xeon).", "The learned potential PET-OMat, screening and relaxations of candidate slabs, 3 runs (at most 112 atoms): from 24 s (1 face) to 95 s (13 faces) on 16 vCPUs, summing to 2.4 min.", "r²SCAN relaxation in a fixed cell, 5 runs (cell with vacuum): from 14 s (12 atoms, 81 k-points, 4 steps) to 85 s (32 atoms, 36 k-points, 5 steps) on 16 vCPUs (AMD EPYC), summing to 3.5 min.", "r²SCAN single point, 4 runs: from 15 s (4 atoms, 13×13×13 k-mesh) to 72 s (4 atoms, 3,211 k-points) on 4 vCPUs (AMD EPYC), summing to 3.1 min.", "r²SCAN single point, 6 runs: from 25 s (8 atoms, 1,352 k-points) to 55 s (32 atoms, 65 k-points, cell with vacuum) on 16 vCPUs (AMD EPYC), summing to 4.1 min.", "Together these used 2.9 vCPU-hours.", "These runs were for 5 cuts of its faces together."]}}